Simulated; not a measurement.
{"formula": "NbSi", "space_group": "Cmcm", "property": "surface energy and work function", "of": {"face": "(1 1 1)", "termination": "Si, with Nb at 0.15 Å beneath it as cut"}, "method": {"name": "r²SCAN on a slab", "program": "dft", "known_error": "In our r²SCAN tests, work functions were 0.2 eV too low on average and up to 0.7 (37 faces of 16 crystals), and five elements' mean surface energies within 21% of measurement; compounds' are untested."}, "notes": ["The surface stress is rough: in our test on one face of a metal, it went from 0.8 to 1.9 N/m with the mesh and the thickness.", "The cut breaks 24.1 Nb–Si (2.62 to 2.72 Å), 20.1 Nb–Nb (3.25 to 3.51 Å) and 4.0 Si–Si (2.39 Å) bonds per nm², for the two new faces together.", "The slab is bare and stoichiometric. A learned potential (PET-OMat) chose its cut and starting positions, from which r²SCAN relaxed it. A reconstruction may have been missed, and no other thickness was tried."], "values": {"surface_energy_J_per_m2": 1.4, "work_function_eV": 4.45, "tensile_surface_stress_averaged_over_directions_N_per_m": 2.3, "outer_atoms_move_out_from_slab_middle_A": {"Si": 0.11}}, "structure": {"cell": {"a": 3.511, "b": 9.408, "c": 3.716}, "sites": [["Nb", "4c", 0, 0.1418, 0.25], ["Si", "4c", 0, 0.4205, 0.25]], "relaxed_in": "r²SCAN", "starting_structure": "a calculated one from the Alexandria database", "slab": {"atoms": 24, "thickness_A": 14.8, "surface_cell": {"a": 5.02, "b": 5.11, "gamma": 103.9}}}, "ground_state": {"method": "r²SCAN", "program": "dft", "energy_above_hull_meV_per_atom": 41, "magnetic_order": "none"}, "run_times": {"this_property": ["The learned potential PET-OMat, first guess at the structure, which DFT may not use (4 atoms): 7 s on 4 vCPUs (AMD EPYC).", "The learned potential PET-OMat, screening and relaxations of candidate slabs, 3 runs (at most 112 atoms): from 24 s (1 face) to 63 s (13 faces) on 16 vCPUs, summing to 1.9 min.", "r²SCAN relaxation in a fixed cell (24 atoms, 64 k-points, cell with vacuum, 6 steps): 4 s on one H100 GPU.", "r²SCAN single point (24 atoms, 121 k-points, cell with vacuum): 18 s on 16 vCPUs (AMD EPYC).", "r²SCAN single point, 2 runs (4 atoms): 21 s (3,360 k-points) and 34 s (3,267 k-points) on 4 vCPUs (Intel Xeon).", "r²SCAN relaxation in a fixed cell, 4 runs (cell with vacuum): from 14 s (12 atoms, 110 k-points, 4 steps) to 59 s (32 atoms, 48 k-points, 6 steps) on 16 vCPUs (AMD EPYC), summing to 1.8 min.", "r²SCAN single point, 6 runs: from 12 s (8 atoms, 1,694 k-points) to 51 s (32 atoms, 88 k-points, cell with vacuum) on 16 vCPUs (AMD EPYC), summing to 2.1 min.", "r²SCAN single point (4 atoms, 4,608 k-points): 22 s on 4 vCPUs (AMD EPYC).", "Together these used 1.7 vCPU-hours and 4 s of an H100.", "These runs were for 5 cuts of its faces together."]}}